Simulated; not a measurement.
{"formula": "PbSe", "space_group": "P6_3mc", "property": "surface energy and band edges", "of": {"face": "(0 0 0 1)", "terminations": ["half a plane of Pb, with Se at 1.71 Å beneath it as cut", "half a plane of Pb, with Se at 2.10 Å beneath it as cut"]}, "method": {"name": "r²SCAN+rVV10 on a slab", "program": "dft"}, "notes": ["The cut leaves half of one plane on each side, and a face that ends in a whole plane can have very different values.", "The cut breaks 19.3 Pb–Se (2.98 to 3.22 Å) bonds per nm², for the two new faces together.", "The slab's two sides differ, so its energy and stress are their means, and any pair of numbers is in the order of the terminations.", "The slab is bare and stoichiometric. A learned potential (PET-OMat) chose its cut.", "The values leave out spin–orbit coupling.", "The remaining notes are on the crystal's structure and ground state.", "Without spin–orbit coupling, the gap in r²SCAN+rVV10 of a compound of Pb, Bi or Po can be far wider than the real one, as it is in PbTe and Bi₂Te₃.", "With spin–orbit coupling a gap in r²SCAN+rVV10 is usually too narrow, so it needn't be nearer the real one than the gap without."], "caution": "Some of these results are doubtful; see the notes after them.", "structure": {"cell": {"a": 4.233, "c": 7.626}, "sites": [["Pb", "2a", 0, 0, 0], ["Se", "2b", "1/3", "2/3", 0.2242]], "relaxed_in": "r²SCAN+rVV10", "starting_structure": "a calculated one from the Alexandria database", "slab": {"atoms": 24, "thickness_A": 22.9, "surface_cell": {"a": 4.23, "b": 7.33, "gamma": 90.0}}}, "values": {"mean_surface_energy_J_per_m2": null, "ionisation_energy_eV": null, "electron_affinity_eV": null}, "ground_state": {"method": "r²SCAN+rVV10", "program": "dft", "energy_above_hull_meV_per_atom": 56, "magnetic_order": "none"}, "notes_on_the_results": {"notes": ["As cut, the slab seems to have an electric field inside, from a polar cut or from charge that passes between its sides, and it wasn't relaxed. Another termination of this face needn't have one. Such a field tilts a slab's levels, and makes its energy depend on its thickness. So its figures are unreliable, and none is given as a value.", "The remaining notes are on the crystal's structure and ground state.", "The crystal lies 56 meV per atom above another structure of this formula, a measured one (COD 9011360) in space group Fm-3m."], "on_the_method": {"known_error": "None applies, since it gives no value."}}, "run_times": {"this_property": ["The learned potential PET-OMat, first guess at the structure, which DFT may not use (4 atoms): 10 s on 4 vCPUs (AMD EPYC).", "The learned potential PET-OMat, screening and relaxations of candidate slabs, 5 runs (at most 128 atoms): from 30 s (1 face) to 2.6 min (13 faces) on 16 vCPUs, summing to 5.0 min.", "r²SCAN+rVV10 relaxation in a fixed cell, 3 runs (18 k-points, cell with vacuum): from 17 s (16 atoms, 5 steps) to 40 s (16 atoms, 6 steps) on 16 vCPUs, summing to 84 s.", "r²SCAN+rVV10 single point, 10 runs: from 16 s (4 atoms, 280 k-points) to 2.0 min (4 atoms, 1,950 k-points) on 4 vCPUs (AMD EPYC), summing to 6.1 min.", "r²SCAN+rVV10 single point, 17 runs: from 14 s (8 atoms, 204 k-points) to 3.0 min (56 atoms, 52 k-points, cell with vacuum) on 16 vCPUs (AMD EPYC), summing to 22 min.", "r²SCAN+rVV10 single point with band energies (24 atoms, 28 k-points, bands at 26 k-points, cell with vacuum): 47 s on 16 vCPUs (AMD EPYC).", "r²SCAN+rVV10 single point with band energies (4 atoms, 196 k-points, bands at 1 k-point): 7 s on 4 vCPUs (AMD EPYC).", "HSE06 single point with band energies (4 atoms, 196 k-points, bands at 5 k-points): 49 s on 16 vCPUs (Intel Xeon).", "HSE06 single point (16 atoms, 12 k-points, cell with vacuum): 47 s on 16 vCPUs (AMD EPYC).", "Together these used 8.5 vCPU-hours.", "These runs were for 9 cuts of its faces together."]}}